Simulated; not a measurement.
{"fragment": "SiH2Cl", "formula": "SiH2Cl", "covered_by": "Si*, 12 in the cell, or 7.6 a nm²", "face": "IrSi(011)", "about": "Part of a network of reactions for the thermal atomic layer deposition of IrSi on itself. The slab was cut from the crystal at rev-vdW-DF2's lattice (a = 5.556, b = 3.295, c = 6.265 Å), and is 7.4 Å thick, with its lowest 50% of atoms held and Si outermost. In rev-vdW-DF2 it had the lowest surface energy, by only 1 to 3%, of 38 endings of 9 low-index faces that aren't polar, each in its smallest cell, at chemical potentials midway between those of the film's equilibria with its two neighbouring solids. In rev-vdW-DF2's tests of this slab with Cl, CO and an adatom, a finer k-mesh than the energies' moved an energy of adsorption by up to 0.03 eV (1.6%), and more held layers by 0.07 eV (4.1%), where the percentages are of those energies' mean size.", "method": "Plane-wave PAW DFT in our DFT code. rev-vdW-DF2 made the structures and vibrations, from starts that learned potentials proposed, and r²SCAN+rVV10, optB88-vdW and RPBE are single points on those structures. optB88-vdW is close kin to rev-vdW-DF2, so their agreement shows little. RPBE has no dispersion, so it binds large fragments too weakly, to the slab and to each other. A star marks what is adsorbed. Energies are electronic, with no zero-point energy unless they say so. PET-MAD ran with D3 dispersion. The slab is Ir48Si48, with its lowest 48 atoms held, in a cell of 1.57 nm² by 25 Å, with a dipole correction. Its k-mesh is 2×2 shifted for structures and 2×2 shifted for energies, which are extrapolated from a Gaussian smearing of 0.2 eV. Each energy had a search for lower electronic states. rev-vdW-DF2's also tested for a magnet, and the other methods have spin only where it found one. In a bond or a structure the slab's atoms are marked (s) and the layer's (l), and z is from the slab's highest atom under the layer alone. Atoms count as bonded within 1.22 times the sum of their covalent radii plus 0.1 Å, and hollows of different stacking aren't told apart. Wavenumbers are with the slab held still, so by the reduced mass the stretch of a bond to one of its atoms is too low, by up to about half where that atom is much the lighter. The layer is held still too, so the stretch of a heavy atom's bond to one of its light atoms can be several times too low. The layer serves as the surface. Its atoms stay near their places in the lowest arrangement found in which all touch the slab, and none of the slab's moves by over about 1.8 Å. Each energy is taken against that layer alone. Whatever the equation names is added to the whole layer. Whether such a layer would form, or last at a process's temperature, isn't tested here.", "the_layer_alone_in_rev-vdW-DF2": {"copies_by_their_bonds": {"Si to 2 Ir and 1 Si": 8, "Si to 2 Ir": 4}, "contacts_of_bonding_length_between_copies": {"Si–Si": 12}}, "known_errors": ["Against 9 binding energies of H, O and small molecules on Ru, Rh and Ir, derived from measurements, the mean absolute error was 0.33 eV (29% of the mean size) in rev-vdW-DF2, 0.49 (43%) in r²SCAN+rVV10, 0.33 (29%) in optB88-vdW and 0.29 (25%) in RPBE. In rev-vdW-DF2, all of them were too strong. RPBE's error is mostly that of NH₃ and two alkanes, which it binds too weakly or not at all. In rev-vdW-DF2, 7 differences between them of over 0.2 eV (0.61 on average) were 25% off, and 100% had the right sign. So rev-vdW-DF2 missed our pass mark (0.2 eV and 25%, with differences under 50% off and 85% right in sign). Trends between faces are barely tested. No measured case had a halogen, a precursor or a large ligand, or was on Mo or a compound.", "That check is of clean faces. Among spectators only two values were checked, water's binding among O on Ru and CO's barrier to burning among O on Rh (with 0.44 of a layer, against the measured 0.5), and the mean absolute error was 0.18 eV (20% of the mean size) in rev-vdW-DF2, 0.33 (37%) in r²SCAN+rVV10, 0.18 (21%) in optB88-vdW and 0.27 (30%) in RPBE. These are too few for a pass.", "A lower arrangement may exist. A fragment that is no step's reactant has seldom had such a start.", "Of 161 random states and tops on covered faces, a search twice as long from another seed found one lower by over 0.1 eV for 29 (18%), by 1.12 eV at most, and only a higher one for 25. It found one for 1 of the 2 that had none.", "In 14 random cases with no spin in the narrower cells, VASP's r²SCAN+rVV10 gave the saddles' heights over their two ends within 0.008 eV of this program's on average (1.0% of their mean size), and 0.04 eV at worst."], "search": "The learned potential PET-MAD relaxed 40 starts, and then 16 changes to the lowest. Another learned potential relaxed the lowest again, with more starts. DFT relaxed 5 of the proposed structures.", "reaction": "SiH4(g) + HCl(g) → SiH2Cl* + 1.5 H2(g)", "its_energy_eV": {"covered": {"rev-vdW-DF2": -1.58, "r²SCAN+rVV10": -1.74, "optB88-vdW": -1.65, "RPBE": -1.06, "range": "0.68 eV, 45% of their mean size (0.16 eV without RPBE)", "signs": "agree"}, "clean": {"rev-vdW-DF2": -2.43, "r²SCAN+rVV10": -2.7, "optB88-vdW": -2.32, "RPBE": -1.65}}, "rise_from_the_clean_face_eV": {"rev-vdW-DF2": 0.85, "r²SCAN+rVV10": 0.95, "optB88-vdW": 0.67, "RPBE": 0.59, "range": "0.36 eV, 47% of their mean size (0.28 eV without RPBE)", "signs": "agree"}, "in_rev-vdW-DF2": {"bonded": "Si to 1 Si", "bonded_on_the_clean_face": "Si to 2 Ir; H to 1 Ir; Cl to 1 Si", "bonds_to_the_slab_Å": {"Si1–Si(l)": [2.35]}, "own_bonds_Å": {"Si1–H2": 1.49, "Si1–H3": 1.49, "Si1–Cl4": 2.1}, "bader_charge_e": -0.0, "bader_charges_e": {"Si1": 2.02, "H2": -0.64, "H3": -0.63, "Cl4": -0.75}, "work_function_eV": {"the_layer_alone": 4.72, "with_it": 4.86}, "wavenumbers_cm-1": "25 48 82 96 300 444 473 682 753 860 2135 2165", "structure_Å": "Si1 0.00 0.00 3.07; H2 -0.26 1.47 2.98; H3 1.28 -0.31 3.77; Cl4 -1.55 -0.78 4.24; Si(l) -0.27 -1.11 1.02"}, "run_times": ["a search for a fragment's layers with the learned potential PET-MAD (132 atoms): 5,184 s on 16 vCPUs (AMD EPYC).", "anneals by molecular dynamics, and relaxations with a learned potential, and not DFT (108 atoms): 85 s on one shared H100.", "relaxations with a learned potential, and not DFT, 2 runs (108 to 112 atoms): 2 to 5 s each on one shared H100.", "rev-vdW-DF2 relaxation of a slab in our DFT code, 10 runs (108 to 112 atoms): 98 to 376 s each on 16 vCPUs (AMD EPYC, Intel Xeon).", "rev-vdW-DF2 single point on a slab in our DFT code, with a search for lower electronic states, 4 runs (108 to 112 atoms): 108 to 416 s each on 16 vCPUs (AMD EPYC, Intel Xeon).", "a search for a fragment's poses with the learned potential PET-MAD (112 atoms): 304 s on 16 vCPUs (Intel Xeon).", "r²SCAN+rVV10 single point on a slab in our DFT code, with a search for lower electronic states, 2 runs (108 to 112 atoms): 137 to 291 s each on 16 vCPUs (AMD EPYC, Intel Xeon).", "optB88-vdW single point on a slab in our DFT code, with a search for lower electronic states, 2 runs (108 to 112 atoms): 40 to 44 s each on 16 vCPUs (AMD EPYC).", "RPBE single point on a slab in our DFT code, with a search for lower electronic states, 2 runs (108 to 112 atoms): 34 to 56 s each on 16 vCPUs (AMD EPYC).", "rev-vdW-DF2 force constants of an adsorbate by finite differences in our DFT code (112 atoms): 533 s on 16 vCPUs (Intel Xeon)."]}